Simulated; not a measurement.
{"formula": "La5Cu2Au3Al15", "space_group": "I4mm", "property": "relaxed structure and formation energy", "method": {"name": "r²SCAN", "program": "our DFT code", "known_error": "On alloys and other crystals with few anions or none in our tests, it missed measured formation enthalpies by 0.05 eV per atom and volumes by 1.5% on average. Its competing phases and elements may have used any of our builds. Put on one zero, their energies agreed within 0.13 meV per atom in nine of ten, but about one magnetic run in fifty ended in another state."}, "notes": ["A learned potential took the relaxation's first steps, and DFT finished it. No distortion of lower symmetry was looked for, except any that an order of spins or orbitals brings, so the crystal may be unstable against one.", "The values with spin–orbit coupling rest on a further run, with no atom moved. All the others leave it out. In our tests on six compounds, our DFT code and VASP differed by 0.01 eV per atom on average in the coupling's effect on the formation energy.", "The hull is built from a list of measured and predicted phases of these elements, in the same method. Most of those were relaxed by a learned potential and then loosely by DFT, which in a few left the potential's cell as it was.", "In our tests the cohesive energies of 22 transition metals missed by 0.4 eV per atom on average, and a compound carries its elements' errors in proportion.", "The states at the Fermi level are averaged over about 0.1 eV.", "A label such as La1 counts that element's sites, in the structure's order.", "The formation energy is relative to double hcp La, fcc Cu, fcc Au and fcc Al.", "Our list of phases has no other structure of this formula, so none was compared.", "The relaxed crystal is itself among the listed phases, one from the Materials Project."], "values": {"formation_energy_eV_per_atom": -0.638, "energy_above_hull_meV_per_atom": 1, "cohesive_energy_eV_per_atom": 4.3, "band_gap_eV": 0.0, "states_at_fermi_level_per_eV_per_atom": 0.25, "unenhanced_sommerfeld_coefficient_mJ_per_K2_per_mol_of_atoms": 0.59, "density_g_per_cm3": 5.93, "volume_Å3_per_atom": 20.35, "magnetic_order": "none", "formation_energy_with_spin_orbit_eV_per_atom": -0.651, "band_gap_with_spin_orbit_eV": 0.0, "states_at_fermi_level_with_spin_orbit_per_eV_per_atom": 0.25, "dimensions_of_bonding": 3, "is_polar": true, "nearest_neighbours_Å": {"Cu–Al": 2.42, "Au–Al": 2.51, "La–Al": 3.22}, "neighbours": {"La1 and La4": "12 Al at 3.22 to 3.43 Å and 4 Cu at 3.41 Å", "La2, La3 and La5": "12 Al at 3.23 to 3.59 Å and 4 Au at 3.42 to 3.43 Å", "Cu1 and Cu2": "5 Al at 2.42 to 2.47 Å and 4 La at 3.41 Å", "Au1, Au2 and Au3": "5 Al at 2.51 to 2.56 Å and 4 La at 3.42 to 3.43 Å", "Al1 and Al3": "1 Cu at 2.42 Å, 4 Al at 2.73 Å and 4 La at 3.22 Å", "Al2, Al4 and Al5": "1 Au at 2.51 to 2.52 Å, 4 Al at 2.71 to 2.72 Å and 4 La at 3.23 Å", "Al6 and Al7": "2 Cu at 2.47 Å, 6 Al (2 at 2.72 to 2.73 and 4 at 3.07 Å) and 4 La at 3.40 to 3.43 Å [distorted cuboctahedron]", "Al8, Al9 and Al10": "2 Au at 2.55 to 2.56 Å, 6 Al (2 at 2.71 to 2.73 and 4 at 3.07 Å) and 4 La at 3.38 to 3.59 Å [distorted cuboctahedron]"}, "lowest_mixture_of_other_formulas": [{"formula": "LaAuAl3", "space_group": "I4mm", "share_of_atoms": 0.6, "formation_energy_eV_per_atom": -0.721, "structure_is_from": "the Materials Project"}, {"formula": "LaCuAl3", "space_group": "I4mm", "share_of_atoms": 0.4, "formation_energy_eV_per_atom": -0.513, "structure_is_from": "the Materials Project"}], "energy_above_that_mixture_meV_per_atom": 1}, "structure": {"cell": {"a": 4.345, "c": 53.891}, "sites": [["La", "2a", 0, 0, 0], ["La", "2a", 0, 0, 0.1957], ["La", "2a", 0, 0, 0.3987], ["La", "2a", 0, 0, 0.5976], ["La", "2a", 0, 0, 0.7971], ["Cu", "2a", 0, 0, 0.1248], ["Cu", "2a", 0, 0, 0.5273], ["Au", "2a", 0, 0, 0.3253], ["Au", "2a", 0, 0, 0.7236], ["Au", "2a", 0, 0, 0.9269], ["Al", "2a", 0, 0, 0.0798], ["Al", "2a", 0, 0, 0.2787], ["Al", "2a", 0, 0, 0.4824], ["Al", "2a", 0, 0, 0.6769], ["Al", "2a", 0, 0, 0.8804], ["Al", "4b", 0, 0.5, 0.0491], ["Al", "4b", 0, 0.5, 0.1467], ["Al", "4b", 0, 0.5, 0.2486], ["Al", "4b", 0, 0.5, 0.3503], ["Al", "4b", 0, 0.5, 0.4518]], "relaxed_in": "r²SCAN", "before_relaxation": {"source": "a calculated one from the Materials Project", "space_group": "I4mm", "cell": {"a": 4.37, "c": 53.977}, "sites": [["La", "2a", 0, 0, 0], ["La", "2a", 0, 0, 0.1985], ["La", "2a", 0, 0, 0.3988], ["La", "2a", 0, 0, 0.5996], ["La", "2a", 0, 0, 0.7988], ["Cu", "2a", 0, 0, 0.1267], ["Cu", "2a", 0, 0, 0.5272], ["Au", "2a", 0, 0, 0.3266], ["Au", "2a", 0, 0, 0.7261], ["Au", "2a", 0, 0, 0.9269], ["Al", "2a", 0, 0, 0.0812], ["Al", "2a", 0, 0, 0.2803], ["Al", "2a", 0, 0, 0.4822], ["Al", "2a", 0, 0, 0.6793], ["Al", "2a", 0, 0, 0.8805], ["Al", "4b", 0, 0.5, 0.0502], ["Al", "4b", 0, 0.5, 0.1496], ["Al", "4b", 0, 0.5, 0.2512], ["Al", "4b", 0, 0.5, 0.3513], ["Al", "4b", 0, 0.5, 0.4519]]}}, "notes_on_the_results": {"notes": ["No lower state came from starting with parallel spins."]}, "run_times": {"relaxation_and_ground_state": ["The learned potential PET-MAD, first guess at the structure, which DFT may not use (25 atoms): 13 s on 4 vCPUs (Intel Xeon).", "Our DFT code, r²SCAN single point, 5 runs (25 atoms): from 28 s (81 k-points, spin-polarised, light settings) to 77 s (81 k-points, light settings) on 4 vCPUs, summing to 5.0 min.", "Our DFT code, r²SCAN relaxation (25 atoms, 81 k-points, 6 steps): 96 s on 4 vCPUs (Intel Xeon 6975P-C).", "Our DFT code, r²SCAN single point with band energies (25 atoms, 81 k-points, bands at 71 k-points): 30 s on 16 vCPUs (AMD EPYC).", "Our DFT code, r²SCAN single point with density of states (25 atoms, 49 k-points, 392-point k-mesh for the density of states): 86 s on 4 vCPUs (Intel Xeon 6975P-C).", "Our DFT code, r²SCAN+SOC single point with density of states (25 atoms, 49 k-points, 392-point k-mesh for the density of states): 1.8 min on 16 vCPUs (Intel Xeon).", "Together these used 70 vCPU-minutes."]}}